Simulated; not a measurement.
{"property": "migration barrier of a dopant or an impurity", "host": "BeO", "host_structure": "wurtzite", "guest": "Mg", "defect": "interstitial Mg", "charge": 2, "unpaired_electrons": 0, "choice_of_charge": "Only this charge was tried. It needn't be the stable one at a given Fermi level.", "definition": "The highest point of the lowest path that was found on which the guest can travel without end in at least one direction, counted from the defect's lowest form (a form is a relaxed local minimum), at a fixed charge and spin. As for diffusion in equilibrium, the path needn't pass through that form, though a guest that starts there has to get out of it first. The guest may take a host atom's site while that atom stays beside it (within 3.3 Å for the lowest form, unless the path has a lower one, and about 4.6 Å on the way, or 0.3 Å more in the larger cell). It leaves out the energy to form the defect, and any trapping at others.", "method": "Plane-wave PAW DFT in our DFT code, on the host's r²SCAN lattice, with the supercell fixed and all atoms free. Forms were relaxed from many starts and joined by climbing-image elastic bands, in r²SCAN at 420 eV, in 144 sites with one mean-value k-point. The search then went on from its low forms and hops in 432 sites with the Γ point. In all it took 226 relaxations and 185 bands in r²SCAN. r²SCAN's barrier is from single points on the deciding structures, at 520 eV with one mean-value k-point. HSE06's adds to each of those the change from r²SCAN to HSE06 in the 144-site cell, where both relaxed the forms and the bands. HSE06 had no search of its own. The barrier has no spin polarisation. Single points at 420 eV, with the searches' k-points, then tested the lowest form and the highest saddle against r²SCAN's triplet and, if that lay under 2.5 eV above, against a start with opposite spins. Warnings about magnetism can come from those. A charged cell has a uniform background, and no correction, which would nearly cancel in a barrier. There is no zero-point, thermal, spin–orbit or added dispersion term.", "known_errors": "Against measured barriers of interstitials, r²SCAN missed 13 in covalent semiconductors, mostly silicon, by 0.11 eV on average (at worst 0.75 too low); 5 of H, Li and He in TiO₂, SnO₂ and In₂O₃ by 0.42 eV on average (at worst 1.15 too low); and 10 loosely measured ones, most in nitrides, by 0.43 eV on average (at worst 1.15 too low). HSE06 did about as well. None was of a halogen or in HfO₂, ZrO₂ or Al₂O₃, and a measured barrier can include trapping or be along a harder direction. The search can miss a lower form or path. A second one, with other random starts and twice the effort, moved 3 of 97 barriers by over 0.1 eV. VASP, on the same structures, came within 0.02 eV of 18 r²SCAN barriers of closed-shell defects in hosts with a gap, on average, and 0.11 at worst.", "doubts": ["Some of these results are doubtful; see the notes after them."], "migration_barrier_eV": {"r2SCAN": 1.03, "HSE06": 1.07}, "r2SCAN_barrier_is_for_travel": "within the (0 0 1) plane", "directions": {"about": "These are r²SCAN's as relaxed, and those by extent count from form A. Directions and planes are in the conventional cell, and stand for their equivalents, which together may span more dimensions than one path does. All but the lowest had a lighter search, and so are upper bounds.", "r2SCAN_barriers_by_extent_of_travel_eV": {"within the (0 0 1) plane": 1.03, "in all three dimensions": 1.5}, "if_it_never_rests_on_a_host_site": {"r2SCAN_barrier_eV": 1.47, "from_a_form_whose_r2SCAN_energy_is_eV": 0.1, "which_is": "Mg between the sites. Nearest to the guest are 6 O at 1.86 to 2.08 Å and 4 Be at 2.13 to 2.26 Å."}}, "path": {"about": "Structures and energies here are r²SCAN's as relaxed, before the final single points, and energies count from form A. A letter stands for all of a form's copies by symmetry, and a hop may be taken either way. Up to five of the lowest forms are listed, with those on the path. Other atoms than those named may lie well off their sites.", "forms": {"A": {"r2SCAN_energy_eV": 0.0, "is": "Mg on a site of Be, with a displaced Be atom 3.0 Å from it. Nearest to the guest are 4 O at 1.85 to 1.90 Å."}, "B": {"r2SCAN_energy_eV": 0.1, "is": "Mg between the sites. Nearest to the guest are 6 O at 1.86 to 2.08 Å and 4 Be at 2.13 to 2.26 Å."}, "C": {"r2SCAN_energy_eV": 0.17, "is": "Mg between the sites. Nearest to the guest are 5 O at 1.80 to 1.94 Å, 3 Be at 2.10 to 2.19 Å and 1 O at 2.18 Å."}, "D": {"r2SCAN_energy_eV": 0.35, "is": "Mg on a site of Be, with a displaced Be atom 2.7 Å from it. Nearest to the guest are 4 O at 1.84 to 1.88 Å."}, "E": {"r2SCAN_energy_eV": 0.36, "is": "Mg 0.4 Å from a site of Be, with a displaced Be atom 2.3 Å from it. Nearest to the guest are 4 O at 1.79 to 2.03 Å."}, "F": {"r2SCAN_energy_eV": 0.49, "is": "Mg on a site of Be, with a displaced Be atom 2.3 Å from it. Nearest to the guest are 4 O at 1.80 to 1.93 Å."}, "G": {"r2SCAN_energy_eV": 0.55, "is": "Mg on a site of Be, with a displaced Be atom 2.4 Å from it. Nearest to the guest are 4 O at 1.83 to 1.90 Å."}}, "hops": [{"hop": 1, "between": ["G", "A"], "largest_moves": "Be by 1.4 Å and Be by 1.3 Å", "r2SCAN_energies_along_it_eV": [0.55, 0.61, 0.47, 0.22, 0.06, 0.0]}, {"hop": 2, "between": ["F", "G"], "largest_moves": "Be by 0.7 Å and Be by 0.7 Å", "r2SCAN_energies_along_it_eV": [0.49, 0.6, 0.65, 0.61, 0.55]}, {"hop": 3, "between": ["C", "F"], "largest_moves": "Be by 1.6 Å and Mg by 1.3 Å", "r2SCAN_energies_along_it_eV": [0.17, 0.67, 1.03, 0.91, 0.87, 0.65, 0.48], "is_the_highest": true}, {"hop": 4, "between": ["C", "B"], "largest_moves": "Be by 0.8 Å", "r2SCAN_energies_along_it_eV": [0.17, 0.28, 0.24, 0.15, 0.1]}], "a_sequence_of_hops_that_repeats": [1, 2, 3, 4, 4, 3, 2, 1], "at_the_highest_saddle": "Nearest to the guest are 6 O at 1.81 to 2.25 Å and 2 Be at 2.13 to 2.19 Å."}, "r2SCAN_as_relaxed_by_sites_in_the_supercell_eV": {"144": 1.04, "432": 1.03, "144, for the larger cell's form and saddle": 1.04}, "structures": {"about": "The cells are the host's r²SCAN ones. The atoms are those within 4.5 Å of the guest, in Å from it, as r²SCAN relaxed them. The saddle needn't lie beside the lowest form.", "space_group": "P6_3mc (186)", "conventional_cell_ang": [[2.69, 0.0, 0.0], [-1.345, 2.33, 0.0], [0.0, 0.0, 4.37]], "supercell_ang": [[0.0, 13.979, 0.0], [-12.106, 6.99, 0.0], [0.0, 0.0, 17.479]], "lowest_form": ["Mg 0.00 0.00 0.00", "O 1.53 -0.88 -0.58", "O -1.54 -0.87 -0.57", "O -0.01 -0.03 1.88", "O -0.01 1.84 -0.49", "O -0.01 0.01 -2.61", "Be 1.40 -0.83 -2.19", "Be -1.42 -0.82 -2.18", "Be 2.75 -0.05 0.02", "Be 1.39 -2.38 0.02", "Be -1.40 -2.38 0.02", "Be -0.08 1.58 -2.28", "Be -2.78 -0.05 0.02", "Be 1.36 -0.82 2.28", "Be -1.37 -0.82 2.28", "Be 0.02 1.43 2.43", "Be -1.53 2.39 -0.11", "Be 1.45 2.38 -0.82", "Be 0.19 2.88 0.91", "O -1.27 2.36 1.62", "O -0.01 -3.10 -0.51", "O 2.68 0.00 1.67", "O -2.69 0.00 1.67", "O 2.72 1.52 -0.58", "O 1.34 -2.34 1.68", "O -1.36 -2.34 1.68", "O -2.74 1.53 -0.54", "O 1.29 2.33 1.82", "O 1.36 2.35 -2.57", "Be -0.01 -3.11 -2.17", "Be 2.69 1.53 2.23", "Be -0.01 -3.12 2.22", "Be -2.73 1.52 2.22", "O 1.34 -2.35 -2.71", "O -1.36 -2.35 -2.71", "O -1.39 2.35 -2.71", "Be -2.75 1.54 -2.21", "O -2.73 0.00 -2.72", "O 2.71 -0.02 -2.74", "Be 2.81 1.48 -2.24", "O 2.71 -3.15 -0.51", "O 1.33 3.94 -0.54", "O 4.08 -0.79 -0.52", "O -2.73 -3.15 -0.51", "O -1.39 3.94 -0.54", "O -4.10 -0.79 -0.51", "O 1.35 -0.80 3.91", "O -1.37 -0.80 3.91", "O -0.02 1.54 3.97", "Be -0.01 -0.02 -4.34", "Be -0.01 -0.04 4.46"], "highest_saddle": ["Mg 0.00 0.00 0.00", "O 0.92 -0.60 1.44", "O 0.88 1.21 -1.09", "O -0.56 -1.45 -1.12", "O -0.42 1.72 1.12", "Be -0.46 2.00 -0.59", "O -1.74 -0.59 1.10", "Be -2.02 -0.61 -0.55", "O -1.76 0.95 -1.03", "Be 1.00 1.00 1.86", "Be -0.42 -1.44 1.85", "Be 0.91 -1.63 -1.55", "Be -1.81 1.00 1.72", "Be 2.25 1.80 -0.49", "O 2.32 -1.43 -1.09", "Be 0.90 1.04 -2.67", "Be -0.54 -3.00 -0.44", "O 2.25 1.75 1.17", "O -0.45 -2.92 1.17", "Be 2.28 -1.37 1.76", "O 0.89 -0.69 -3.06", "Be -0.62 -1.40 -2.89", "Be -1.81 0.99 -2.72", "O -0.47 3.44 -1.07", "Be -3.16 1.77 -0.49", "O -3.23 -1.39 -1.07", "Be 3.60 -0.56 -0.48", "O 0.91 1.00 3.43", "O -0.46 1.75 -3.23", "O -0.46 -1.38 3.42", "O -3.12 1.74 1.15", "Be -0.43 3.33 1.70", "Be 2.34 -2.95 -0.44", "O -1.86 -0.56 -3.26", "O 3.59 -0.59 1.16", "O 0.89 -3.55 -1.08", "Be -3.15 -1.38 1.70", "O 3.57 0.98 -1.03", "O 2.26 -2.92 1.17", "O -1.78 0.96 3.34", "Be 2.43 -1.39 -2.82", "Be 0.92 -0.59 3.92", "Be 3.61 0.97 1.71", "O 2.26 3.35 -1.03", "Be 0.92 -3.70 1.72", "O -1.83 -3.71 -1.03", "Be 0.92 4.14 -0.50", "O 2.25 1.74 -3.23", "O 2.27 -1.38 3.40", "Be -0.45 1.76 3.92", "O 0.90 4.08 1.15", "Be -0.45 3.35 -2.73", "Be -1.80 -0.58 3.92", "Be 2.26 3.32 1.70", "Be -3.19 -2.95 -0.50", "O -0.47 -2.94 -3.25", "O -3.14 -2.91 1.15", "Be -3.21 -1.38 -2.73", "Be -1.81 -3.71 1.72"]}, "notes_on_the_results": {"doubts": ["In r²SCAN a form with the displaced host atom further from the guest, or the host further rearranged, lies up to 0.2 eV below the lowest compact form. It isn't the zero here, so the barrier may be too low by that much, or the defect may break up before it travels."]}, "warnings_in_any_run_including_those_set_aside": {"cutoff_below_recommended": "The cutoff of 420 eV is below the recommended 500 eV.", "barrier_in_doubt": "The path is highest at an end point, so it has no barrier, to the accuracy of force_tolerance.", "neb_end_point": "The last end point is at least 0.054 eV higher than another geometry on the same side of the energy maximum, so the barrier from this end point is underestimated.", "lost_moment": "An atom or the cell lost its initial magnetic moment."}, "run_times": ["a first look at one charge, with several r²SCAN relaxations side by side, in our DFT code (145 atoms): 129 s on 16 vCPUs (AMD EPYC).", "a stretch of the search, which is many r²SCAN relaxations and elastic bands, in our DFT code, 6 runs (145 to 433 atoms): 1,737 to 6,654 s each on 16 vCPUs (AMD EPYC).", "r²SCAN single point, in our DFT code, 2 runs (145 atoms): 20 to 28 s each on 16 vCPUs (AMD EPYC).", "r²SCAN single point, at the higher cutoff and on the finer mesh, in our DFT code, 6 runs (433 atoms): 67 to 97 s each on 16 vCPUs (AMD EPYC).", "relaxations in r²SCAN and then in HSE06, in our DFT code, 3 runs (145 atoms): 67 to 72 s each on 16 vCPUs (AMD EPYC).", "elastic bands in r²SCAN and then in HSE06, with their ends' relaxations, in our DFT code, 3 runs (145 atoms): 318 to 580 s each on 16 vCPUs (AMD EPYC).", "HSE06 single point, in our DFT code (145 atoms): 45 s on 16 vCPUs (AMD EPYC).", "r²SCAN single points that test a closed shell against spin-polarised states, in our DFT code, 3 runs (145 to 433 atoms): 52 to 150 s each on 16 vCPUs (AMD EPYC)."]}